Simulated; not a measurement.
{"formula": "CuAl4", "space_group": "I4/m", "property": "relaxed structure and formation energy", "method": {"name": "r²SCAN", "program": "dft", "known_error": "On alloys and other crystals with few anions or none in our tests, it missed measured formation enthalpies by 0.05 eV per atom and volumes by 1.5% on average. Its competing phases and elements may have used any of our builds. Put on one zero, their energies agreed within 0.13 meV per atom in nine of ten, but about one magnetic run in fifty ended in another state."}, "notes": ["A learned potential took the relaxation's first steps, and DFT finished it. No distortion of lower symmetry was looked for, except any that an order of spins or orbitals brings, so the crystal may be unstable against one.", "The hull is built from a list of measured and predicted phases of these elements, in the same method. Most of those were relaxed by a learned potential and then loosely by DFT, which in a few left the potential's cell as it was.", "In our tests the cohesive energies of 22 transition metals missed by 0.4 eV per atom on average, and a compound carries its elements' errors in proportion.", "The states at the Fermi level are averaged over about 0.1 eV.", "The formation energy is relative to fcc Cu and fcc Al.", "Our list of phases has no other structure of this formula, so none was compared."], "values": {"formation_energy_eV_per_atom": -0.02, "energy_above_hull_meV_per_atom": 107, "cohesive_energy_eV_per_atom": 3.67, "band_gap_eV": 0.0, "states_at_fermi_level_per_eV_per_atom": 0.33, "unenhanced_sommerfeld_coefficient_mJ_per_K2_per_mol_of_atoms": 0.78, "density_g_per_cm3": 3.8, "volume_Å3_per_atom": 14.98, "magnetic_order": "none", "dimensions_of_bonding": 3, "is_polar": false, "nearest_neighbours_Å": {"Al–Al": 2.72, "Cu–Al": 2.75}, "neighbours": {"Cu": "12 Al (4 at 2.75 and 8 at 2.77 Å) [cuboctahedron]", "Al": "9 Al at 2.72 to 2.82 Å and 3 Cu (1 at 2.75 and 2 at 2.77 Å) [cuboctahedron]"}, "shortest_distances_of_other_pairs_Å": {"Cu–Cu": 3.91}, "lowest_mixture_of_other_formulas": [{"formula": "CuAl2", "space_group": "Fm-3m", "share_of_atoms": 0.6, "formation_energy_eV_per_atom": -0.211, "structure_is_from": "the Materials Project"}, {"formula": "Al", "share_of_atoms": 0.4}], "energy_above_that_mixture_meV_per_atom": 107}, "structure": {"cell": {"a": 6.186, "c": 3.914}, "sites": [["Cu", "2a", 0, 0, 0], ["Al", "8h", 0.202, 0.3952, 0]], "relaxed_in": "r²SCAN", "before_relaxation": {"source": "a calculated one from the Alexandria database", "space_group": "I4/m", "cell": {"a": 6.163, "c": 4.065}, "sites": [["Cu", "2a", 0, 0, 0], ["Al", "8h", 0.1998, 0.392, 0]]}}, "notes_on_the_results": {"notes": ["No moments survive from a start with parallel spins."]}, "run_times": {"relaxation_and_ground_state": ["The learned potential PET-MAD, first guess at the structure, which DFT may not use (5 atoms): 14 s on 4 vCPUs (AMD EPYC).", "r²SCAN single point, 4 runs (5 atoms): from 3 s (384 k-points, light settings) to 9 s (384 k-points, spin-polarised, light settings) on 4 vCPUs, summing to 24 s.", "r²SCAN relaxation, 2 runs (5 atoms): 9 s (1,215 k-points, 5 steps) and 13 s (500 k-points, 8 steps) on 4 vCPUs.", "r²SCAN single point with band energies (5 atoms, 640 k-points, bands at 411 k-points): 12 s on 4 vCPUs (Intel Xeon Platinum 8375C).", "Together these used 4.8 vCPU-minutes."]}}